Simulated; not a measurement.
{"formula": "V7W2Mo2", "space_group": "C2/m", "property": "relaxed structure and formation energy", "method": {"name": "r²SCAN", "program": "dft", "known_error": "On magnetic metals in our tests, it missed measured formation enthalpies by 0.08 eV per atom and volumes by 2% on average. Its competing phases and elements may have used any of our builds. Put on one zero, their energies agreed within 0.13 meV per atom in nine of ten, but about one magnetic run in fifty ended in another state."}, "notes": ["A learned potential took the relaxation's first steps, and DFT finished it. No distortion of lower symmetry was looked for, except any that an order of spins or orbitals brings, so the crystal may be unstable against one.", "The values with spin–orbit coupling rest on a further run, with no atom moved and the spins started along c. All the others leave it out.", "The hull is built from a list of measured and predicted phases of these elements, in the same method. Most of those were relaxed by a learned potential and then loosely by DFT, which in a few left the potential's cell as it was.", "In our tests the cohesive energies of 22 transition metals missed by 0.4 eV per atom on average, and a compound carries its elements' errors in proportion.", "The states at the Fermi level are averaged over about 0.1 eV.", "A label such as V1 counts that element's sites, in the structure's order.", "The formation energy is relative to bcc V, bcc W and bcc Mo.", "Our list of phases has no other structure of this formula, so none was compared.", "r²SCAN can give a metal moments that are too large, or that the real one lacks, and can choose the wrong order."], "values": {"formation_energy_eV_per_atom": -0.083, "energy_above_hull_meV_per_atom": 6, "cohesive_energy_eV_per_atom": 5.53, "band_gap_eV": 0.0, "states_at_fermi_level_per_eV_per_atom": 0.97, "unenhanced_sommerfeld_coefficient_mJ_per_K2_per_mol_of_atoms": 2.29, "density_g_per_cm3": 9.77, "volume_Å3_per_atom": 14.15, "magnetic_order": "ferromagnetic", "kind_of_order_is_decided_in_this_method": true, "net_moment_μB_per_formula_unit": 1.55, "formation_energy_with_spin_orbit_eV_per_atom": -0.078, "band_gap_with_spin_orbit_eV": 0.0, "states_at_fermi_level_with_spin_orbit_per_eV_per_atom": 0.99, "dimensions_of_bonding": 3, "is_polar": false, "nearest_neighbours_Å": {"V–Mo": 2.57, "V–W": 2.61, "V–V": 2.63}, "neighbours": {"V1": "8 V (4 at 2.63 and 4 at 2.64 Å), 2 Mo at 3.03 Å and 4 W at 3.03 Å", "V2": "7 V (3 at 2.63 to 2.68 and 4 at 3.03 to 3.05 Å), 4 W (2 at 2.64 and 2 at 3.07 Å) and 3 Mo (2 at 2.64 and 1 at 2.67 Å)", "V3": "3 Mo (1 at 2.57 and 2 at 3.06 Å), 3 W (2 at 2.61 and 1 at 3.03 Å) and 8 V at 2.63 to 3.05 Å", "V4": "3 Mo (2 at 2.61 and 1 at 2.64 Å), 2 W at 2.62 and 2.66 Å and 9 V at 2.64 to 3.08 Å", "W": "11 V (6 at 2.61 to 2.66 and 5 at 3.03 to 3.07 Å), 2 Mo at 2.68 and 3.09 Å and 1 W at 2.69 Å", "Mo": "10 V (7 at 2.57 to 2.67 and 3 at 3.03 to 3.06 Å), 2 W at 2.68 and 3.09 Å and 2 Mo at 3.07 Å"}, "lowest_mixture_of_other_formulas": [{"formula": "V3Mo2", "space_group": "R-3m", "share_of_atoms": 0.411, "formation_energy_eV_per_atom": -0.121, "structure_is_by_analogy": true}, {"formula": "V4W5", "space_group": "C2/m", "share_of_atoms": 0.327, "formation_energy_eV_per_atom": -0.09, "structure_is_from": "OQMD"}, {"formula": "V14Mo", "space_group": "P-1", "share_of_atoms": 0.262, "formation_energy_eV_per_atom": -0.04, "structure_is_from": "our own calculations"}], "energy_above_that_mixture_meV_per_atom": 6}, "structure": {"cell": {"a": 12.705, "b": 4.282, "c": 6.655, "beta": 120.68}, "sites": [["V", "2a", 0, 0, 0], ["V", "4i", 0.091, 0, 0.4539], ["V", "4i", 0.1806, 0, 0.9139], ["V", "4i", 0.3625, 0, 0.8147], ["W", "4i", 0.4532, 0, 0.2671], ["Mo", "4i", 0.271, 0, 0.3587]], "relaxed_in": "r²SCAN", "before_relaxation": {"source": "a calculated one from the Alexandria database", "space_group": "C2/m", "cell": {"a": 12.71, "b": 4.309, "c": 6.682, "beta": 120.25}, "sites": [["V", "2a", 0, 0, 0], ["V", "4i", 0.0905, 0, 0.4524], ["V", "4i", 0.1803, 0, 0.9131], ["V", "4i", 0.3629, 0, 0.8157], ["W", "4i", 0.4532, 0, 0.2675], ["Mo", "4i", 0.2709, 0, 0.3592]]}}, "notes_on_the_results": {"notes": ["The relaxed crystal is itself among the listed phases, one from Alexandria."]}, "run_times": {"relaxation_and_ground_state": ["The learned potential PET-OMat, first guess at the structure, which DFT may not use (11 atoms): 7 s on 4 vCPUs (AMD EPYC).", "r²SCAN single point, 22 runs: from 15 s (11 atoms, 240 k-points, light settings) to 95 s (22 atoms, 120 k-points, spin-polarised, light settings) on 4 vCPUs, summing to 18 min.", "r²SCAN single point (44 atoms, 72 k-points, spin-polarised, light settings): 5 s on one H100 GPU.", "r²SCAN single point, 2 runs (spin-polarised): 3.1 min (22 atoms, 320 k-points) and 5.2 min (44 atoms, 160 k-points) on 16 vCPUs (Intel Xeon).", "r²SCAN relaxation, 3 runs (11 atoms, 6 steps): from 37 s (240 k-points) to 2.2 min (240 k-points, spin-polarised) on 4 vCPUs, summing to 3.6 min.", "r²SCAN relaxation, 2 runs (spin-polarised, 5 steps): 31 s (11 atoms, 640 k-points) and 2.1 min (22 atoms, 320 k-points) on 16 vCPUs (AMD EPYC).", "r²SCAN single point with band energies (11 atoms, 640 k-points, bands at 372 k-points, spin-polarised): 5 s on one H100 GPU.", "r²SCAN single point with density of states (11 atoms, 135 k-points, 1,080-point k-mesh for the density of states, spin-polarised): 59 s on 4 vCPUs (Intel Xeon 6975P-C).", "r²SCAN+SOC single point with density of states (11 atoms, 135 k-points, 1,080-point k-mesh for the density of states): 6.6 min on 16 vCPUs (Intel Xeon).", "Together these used 6.2 vCPU-hours and 10 s of an H100."]}}